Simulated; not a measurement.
{"formula": "Ba2In2Se5", "space_group": "Pbca", "property": "effective masses", "method": {"name": "r²SCAN+rVV10 without spin–orbit coupling or phonons, as the bare bands' conductivity masses, averaged over each edge's carriers at 300 K", "program": "The DFT code and BoltzTraP2 26.3.1", "known_error": "In our tests against HSE06 with spin–orbit coupling, r²SCAN's mean masses were 8% off for the electrons of 12 semiconductors and 13% off for the holes of nine, which were mostly too light."}, "notes": ["A carrier's mass is the harmonic mean over directions.", "The distance to the next band is the least at one k-point, among the states within 0.1 eV of the edge.", "Spin–orbit coupling on its heavy atoms can change the masses markedly.", "The remaining notes are on the crystal's structure and ground state.", "The gap in r²SCAN+rVV10 is typically 20 to 30% too narrow, by our tests."], "values": {"electron_mass_mₑ": 0.3, "electron_masses_by_direction_mₑ": {"along a": 0.27, "along b": 0.29, "along c": 0.34}, "electron_density_of_states_mass_mₑ": 0.28, "effective_density_of_conduction_states_at_300_K_per_cm3": 3.8e+18, "conduction_bottom_at": "Γ", "distance_to_the_next_conduction_band_eV": 0.32, "hole_mass_mₑ": 0.99, "hole_masses_by_direction_mₑ": {"along c": 0.5, "along a": 1.7, "along b": 2.3}, "hole_density_of_states_mass_mₑ": 1.2, "effective_density_of_valence_states_at_300_K_per_cm3": 3.2e+19, "valence_top_at": "Γ", "distance_to_the_next_valence_band_eV": 0.0}, "structure": {"cell": {"a": 12.254, "b": 13.684, "c": 13.19}, "sites": [["Ba", "8c", 0.0053, 0.1916, 0.0306], ["Ba", "8c", 0.2495, 0.6902, 0.7452], ["In", "8c", 0.0604, 0.5512, 0.1942], ["In", "8c", 0.2285, 0.0272, 0.465], ["Se", "8c", 0.002, 0.7268, 0.2162], ["Se", "8c", 0.0676, 0.5743, 0.8935], ["Se", "8c", 0.0888, 0.0262, 0.8758], ["Se", "8c", 0.2326, 0.0434, 0.146], ["Se", "8c", 0.2419, 0.212, 0.4879]], "relaxed_in": "r²SCAN+rVV10", "starting_structure": "a measured one from the Crystallography Open Database"}, "ground_state": {"method": "r²SCAN+rVV10", "program": "dft", "energy_above_hull_meV_per_atom": 0, "magnetic_order": "none"}, "run_times": {"this_property": ["r²SCAN+rVV10 single point with band energies, 5 runs (72 atoms, 4 k-points): from 33 s (bands at 12 k-points) to 15 min (bands at 240 k-points) on 16 vCPUs, summing to 47 min.", "r²SCAN+rVV10 single point with band energies (72 atoms, 4 k-points, bands at 88 k-points): 11 s on one H100 GPU.", "BoltzTraP2, band interpolation and Boltzmann transport (72 atoms, 14 bands, 399 irreducible k-points): 6 s on 4 vCPUs (AMD EPYC).", "Together these used 13 vCPU-hours and 11 s of an H100."]}}